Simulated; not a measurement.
{"formula": "SrZnSbH", "space_group": "P4/nmm", "property": "Bader charges", "method": {"name": "r²SCAN, with Bader's analysis of the density", "program": "our DFT code", "known_error": "In our tests on over 100 crystals, our DFT code's and VASP's mean charges of an element differed by 0.01 e in the median, and by about 0.3 e at most, in perchlorates, where our DFT code's match a calculation with all the electrons."}, "notes": ["A Bader charge is not an oxidation state: in a salt it's usually smaller, and in an alloy it also counts how the atoms share the space.", "Our own script averages the atoms' charges, and gives any maximum of the density on a bond between two like atoms of a non-metal or metalloid to those atoms.", "Electrons between the atoms, as in an electride, count as an atom's unless the density has a maximum there.", "The values leave out spin–orbit coupling."], "caution": "The crystal's structure or ground state is in some doubt; see the notes after the results.", "structure": {"origin_choice": 2, "cell": {"a": 4.331, "c": 9.157}, "sites": [["Sr", "2c", 0.25, 0.25, 0.3615], ["Zn", "2a", 0.75, 0.25, 0], ["Sb", "2c", 0.25, 0.25, 0.8173], ["H", "2b", 0.75, 0.25, 0.5]], "relaxed_in": "r²SCAN", "starting_structure": "a calculated one, made by putting other elements into a structure from the Materials Project or the Crystallography Open Database and relaxing it with the learned potential PET-OMat"}, "values": {"mean_charges_e": {"Sr": 1.48, "Zn": 0.34, "Sb": -1.06, "H": -0.76}, "mean_basin_volumes_Å3": {"Sr": 19.6, "Zn": 16.6, "Sb": 37.3, "H": 12.4}}, "ground_state": {"method": "r²SCAN", "program": "our DFT code", "energy_above_hull_meV_per_atom": 94, "magnetic_order": "none"}, "notes_on_the_results": {"notes": ["The remaining notes are on the crystal's structure and ground state.", "The crystal lies 94 meV per atom above another structure of this formula, one from Alexandria in space group P3m1.", "The ground state's bands, in r²SCAN, touch or overlap only slightly, and that functional can close a real gap."]}, "run_times": {"this_property": ["Our DFT code, r²SCAN single point with Bader charges (8 atoms, 512 k-points): 27 s on 4 vCPUs (Intel Xeon)."]}}